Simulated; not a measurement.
{"formula": "Ba3Mn2ZrO9", "space_group": "P6_3/mmc", "property": "magnetic ground state among collinear orders", "method": {"name": "r²SCAN+U (U = 1.7 eV on Mn)", "program": "dft", "known_error": "On oxides and halides with a U in our tests, it told rightly whether a magnet has a net moment or is an antiferromagnet in 158 of 184, missed measured ordered moments by 0.3 μB on average, and gave an order to 10 of 11 that really have none. Its competing phases and elements may have used any of our builds. Put on one zero, their energies agreed within 0.13 meV per atom in nine of ten, but about one magnetic run in fifty ended in another state."}, "notes": ["The moments are spins alone, and a site's is that within a sphere whose radius is about 0.4 of its atom's shortest bond.", "In our tests on oxides, the gap in r²SCAN with a U missed measured ones by 0.5 eV on average, and was about as often too wide as too narrow."], "caution": "Some of these results are doubtful; see the notes after them.", "values": {"magnetic_order": "antiferromagnetic", "kind_of_order_is_decided_in_this_method": true, "net_moment_μB_per_formula_unit": 0.0, "site_moments_μB": {"Mn": [2.59, -2.59]}, "list_of_orders": [{"order": "the ground state's order (spins opposed in all of the Mn–Mn pairs at 2.56 Å and all at 5.56 Å)", "energy_meV_per_magnetic_atom": -12.4}, {"order": "spins opposed in all of the Mn–Mn pairs at 2.56 Å and 2/3 at 5.56 Å", "energy_meV_per_magnetic_atom": -11.5}, {"order": "spins opposed in all of the Mn–Mn pairs at 2.56 Å and 1/3 at 5.56 Å", "energy_meV_per_magnetic_atom": -9.6}, {"order": "spins opposed in none of the Mn–Mn pairs at 2.56 Å and all at 5.56 Å", "energy_meV_per_magnetic_atom": -8.8}, {"order": "parallel spins", "energy_meV_per_magnetic_atom": 0}]}, "structure": {"cell": {"a": 5.741, "c": 14.043}, "sites": [["Ba", "2b", 0, 0, 0.25], ["Ba", "4f", "1/3", "2/3", 0.0951], ["Mn", "4f", "1/3", "2/3", 0.6591], ["Zr", "2a", 0, 0, 0], ["O", "6h", 0.5219, 0.0438, 0.25], ["O", "12k", 0.1728, 0.3456, 0.5849]], "relaxed_in": "r²SCAN+U (U = 1.7 eV on Mn)", "starting_structure": "a guess, made by putting other elements into another crystal's structure, and relaxing or resizing it with learned potentials"}, "ground_state": {"method": "r²SCAN+U", "program": "dft", "energy_above_hull_meV_per_atom": 1}, "notes_on_the_results": {"notes": ["By their coarse meshes of k-points, the list's energies can be several meV off.", "Spins are opposed in all of the Mn–Mn pairs at 2.55 Å. The spins form alternating (001) layers, 2.5 to 4.5 Å apart.", "This is the lowest state found from ten collinear starts. The list's distances and energies, per Mn, are from rougher runs with fewer k-points, on the structure relaxed from parallel spins. With the two compared states relaxed and with the full k-points, this state lies 12.8 meV per Mn below parallel spins. The list leaves out further states, from −8.5 up."]}}